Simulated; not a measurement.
{"material": "amorphous Ti₆₃Ta₂₄La₁₃ oxide", "nominal_atomic_percent": {"La": 4.26, "O": 67.27, "Ta": 7.86, "Ti": 20.62}, "how_its_cells_were_made": "The learned potential PET-MAD-S 1.6 cooled 6 melts of about 99 atoms (starting temperature 2800 to 3900 K) at 62 to 85 K/ps, with its pressure corrected to DFT's, to 45% of their starting temperature, and then to 300 K in a few ps. VASP, in r²SCAN+rVV10 without spin, then relaxed each glass's atoms and volume at 0 K. Springs kept the hot anions from pairing. So fast a quench leaves more disorder than a real glass has, and the composition may really crystallise or unmix.", "cells": 6, "density": {"method": "The volume that VASP's r²SCAN+rVV10 gave after the learned potential's quench.", "known_error": "It was 4% from the measured density (root mean square) in 45 oxide glasses and dense films.", "g_per_cm3": 5.51}, "thermal_conductivity": {"method": "Calculated by the harmonic theory of Allen and Feldman, in r²SCAN+rVV10 without spin, by our plane-wave PAW DFT code. That relaxed each cell's atoms again at its volume, to 0.003 eV/Å, and found its force constants by perturbation theory, at 500 eV and Γ. They were interpolated to 4×4×4 wavevectors, with the long-ranged forces of the Born charges. A mode's diffusivity sums its couplings to the others by the heat flux, and we gave that sum's delta function a Gaussian's standard deviation of 1.2 meV, which is four spacings of the lower half of the modes. The modes have Bose–Einstein statistics, and the structure is frozen at every temperature. Anharmonicity, the long free paths of sound waves, any electrons' heat and a film's interfaces are left out.", "known_error": "It usually reads low, and it failed its check on films. For about 55 bulk oxide glasses at room temperature, it gave a median 0.8 of the measured value, and 0.65 to 1.1 for eight in ten. About a quarter of those were measured as diffusivities, which we multiplied by our own heat capacities. For 19 oxide and nitride films the median was 0.8 too, but that range was 0.5 to 1.6, and it predicted the changes between one laboratory's films no better than assuming none. In–Zn and In–Ga–Zn oxides read 0.45 to 0.75, and no oxide of Hf or Zr could be checked. Other temperatures are nearly unchecked, and the cold values can be much lower still, as Si₃N₄'s was at 100 K.", "numerical_tests": "In tests on three to fourteen oxide cells each, other k-points, a higher cutoff or HSE06 moved the value at 300 K by under 2%. Twice the atoms moved Al₂O₃'s by 2%, and SiO₂'s by −1 ± 8%. VASP's force constants, with our own sum, agreed within 3% in two cells.", "at_300_k_w_per_m_k": 0.914, "its_standard_error_over_the_cells": 0.02, "by_cell_at_300_k_w_per_m_k": {"1": 0.97, "2": 0.885, "3": 0.877, "4": 0.967, "5": 0.903, "6": 0.883}, "thermal_diffusivity_at_300_k_mm2_per_s": 0.367, "by_temperature_w_per_m_k": {"100 K": 0.42, "150 K": 0.606, "200 K": 0.743, "250 K": 0.842, "300 K": 0.914, "400 K": 1.01, "500 K": 1.06, "600 K": 1.09}}, "minimum_thermal_conductivity": {"method": "Cahill and Pohl's formula, for comparison, with the speeds of sound from Voigt's averages of VASP's r²SCAN+rVV10 elastic constants. For those a learned potential proposed how the ions follow a strain.", "known_error": "For about 75 oxides and nitrides, the value at 300 K was a median 1.0 times the measured one, and 0.7 to 1.6 for eight in ten. Such cells' Young's moduli average about a fifth under the measured ones, so the speeds are probably a tenth low.", "longitudinal_and_transverse_speeds_km_per_s": [5.41, 2.74], "at_300_k_w_per_m_k": 1.0, "at_high_temperature_w_per_m_k": 1.1}, "thermodynamics": {"method": "Our harmonic sums over the same r²SCAN+rVV10 modes of our DFT code, at constant volume.", "known_error": "They weren't checked against measurements. They leave out anharmonicity, expansion, the glass transition and the configurational entropy.", "heat_capacity_j_per_g_k": {"100 K": 0.177, "150 K": 0.274, "200 K": 0.351, "250 K": 0.409, "300 K": 0.452, "400 K": 0.508, "500 K": 0.54, "600 K": 0.56}, "vibrational_entropy_at_300_k_j_per_k_and_mole_of_atoms": 18.8, "zero_point_energy_mev_per_atom": 71.9}, "vibrations": {"method": "Our sums over the same harmonic r²SCAN+rVV10 modes and Allen–Feldman diffusivities of our DFT code, with the cells pooled. A participation ratio is 1 where all atoms share a mode's energy equally.", "known_error": "They weren't checked against measurements. In four cells of various glasses, VASP's wavenumbers agreed within about 5 cm⁻¹ (root mean square). So small a cell describes the lowest band poorly, and overstates a localised mode's participation ratio.", "columns": ["per cent of the modes", "their mean diffusivity in mm²/s", "per cent of the conductivity at 300 K", "their mean participation ratio at Γ", "per cent of the infrared intensity at Γ, by the Born charges of every cell"], "by_wavenumber_per_cm": {"0 to 50": [1.7, 0.83, 5.2, 0.15, 0.2], "50 to 100": [6.5, 0.494, 11.6, 0.19, 1.0], "100 to 150": [7.8, 0.421, 11.7, 0.3, 2.1], "150 to 200": [8.3, 0.394, 11.4, 0.41, 4.1], "200 to 250": [8.5, 0.367, 10.5, 0.44, 6.5], "250 to 300": [8.7, 0.369, 10.2, 0.45, 8.7], "300 to 350": [8.1, 0.356, 8.8, 0.44, 8.9], "350 to 400": [7.2, 0.335, 6.8, 0.43, 9.8], "400 to 450": [7.0, 0.306, 5.7, 0.39, 9.4], "450 to 500": [6.3, 0.285, 4.4, 0.35, 7.7], "500 to 550": [6.0, 0.268, 3.6, 0.31, 10.7], "550 to 600": [4.9, 0.274, 2.7, 0.3, 9.1], "600 to 650": [4.6, 0.286, 2.4, 0.29, 8.1], "650 to 700": [3.6, 0.258, 1.5, 0.27, 4.8], "700 to 750": [2.3, 0.298, 1.0, 0.27, 3.1], "750 to 800": [2.8, 0.307, 1.1, 0.26, 2.3], "800 to 850": [2.7, 0.281, 0.9, 0.22, 1.5], "850 to 900": [1.8, 0.174, 0.3, 0.12, 1.1], "900 to 950": [1.0, 0.136, 0.1, 0.07, 0.8], "950 to 1000": [0.2, 0.085, 0.0, 0.04, 0.2]}}, "dielectric_response": {"method": "Perturbation theory in r²SCAN+rVV10 by our DFT code, on a shifted 2×2×2 mesh, with the ions' part from the harmonic modes at Γ. One soft mode can dominate that part in a cell, so these are medians over every cell.", "known_error": "These weren't themselves checked against measurements. In 356 oxide cells both constants were a median 2% above those of a method in VASP, whose static constant erred by about 25% against measured oxides. That one was 1.6 to 1.8 times too high for five of nine films with much La or Zr, and only 0.4 to 0.6 of the four highest measured constants, those of Nb₂O₅, SrTa₂O₆, LaLuO₃ and a bismuth borate.", "electronic_dielectric_constant": 5.04, "static_dielectric_constant": 24.9, "mean_born_charges_e": {"La": 4.64, "O": -2.57, "Ta": 6.13, "Ti": 5.06}}, "run_times": ["r²SCAN+rVV10 relaxation, perturbation theory with a field and Allen–Feldman sums in our DFT code, 6 runs (97 to 101 atoms): 491 to 699 s each on 16 vCPUs (AMD EPYC)."]}